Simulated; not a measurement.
{"formula": "Co5ZnAl2B2", "space_group": "P4/mbm", "property": "relaxed structure and formation energy", "method": {"name": "r²SCAN", "program": "dft", "known_error": "On magnetic metals in our tests, it missed measured formation enthalpies by 0.08 eV per atom and volumes by 2% on average. Its competing phases and elements may have used any of our builds. Put on one zero, their energies agreed within 0.13 meV per atom in nine of ten, but about one magnetic run in fifty ended in another state."}, "notes": ["A learned potential took the relaxation's first steps, and DFT finished it. No distortion of lower symmetry was looked for, except any that an order of spins or orbitals brings, so the crystal may be unstable against one.", "The hull is built from a list of measured and predicted phases of these elements, in the same method. Most of those were relaxed by a learned potential and then loosely by DFT, which in a few left the potential's cell as it was.", "In our tests the cohesive energies of 22 transition metals missed by 0.4 eV per atom on average, and a compound carries its elements' errors in proportion.", "The states at the Fermi level are averaged over about 0.1 eV.", "A label such as Co1 counts that element's sites, in the structure's order.", "Our list of phases has no other structure of this formula, so none was compared.", "r²SCAN puts the magnetic metals Cr, Fe and Co too low in energy beside many of their compounds, so one that has been made can seem unstable, most of all where that element is among its competing phases. In our tests, the formation energies of CoSb, Co₂P, Zr₂Co, HfCo₂, FeGe, FeSi and Cr₃Si lay about 0.1 to 0.2 eV per atom above measured ones, but those of Pt's alloys with Cr or Fe (CrPt₃, FePt, FePt₃ and Fe₃Pt) lay about as far below."], "caution": "Some of these results are doubtful; see the notes after them.", "structure": {"cell": {"a": 8.48, "c": 2.784}, "sites": [["Co", "2c", 0, 0.5, 0.5], ["Co", "8j", 0.0705, 0.2186, 0.5], ["Zn", "2a", 0, 0, 0], ["Al", "4g", 0.1763, 0.6763, 0], ["B", "4g", 0.375, 0.875, 0]], "relaxed_in": "r²SCAN", "before_relaxation": {"source": "a calculated one from the Alexandria database", "space_group": "P4/mbm", "cell": {"a": 8.583, "c": 2.79}, "sites": [["Co", "2c", 0, 0.5, 0.5], ["Co", "8j", 0.0703, 0.219, 0.5], ["Zn", "2a", 0, 0, 0], ["Al", "4g", 0.1764, 0.6764, 0], ["B", "4g", 0.376, 0.876, 0]]}}, "values": {"formation_energy_eV_per_atom": -0.294, "energy_above_hull_meV_per_atom": 47, "cohesive_energy_eV_per_atom": 4.76, "band_gap_eV": 0.0, "states_at_fermi_level_per_eV_per_atom": 0.27, "unenhanced_sommerfeld_coefficient_mJ_per_K2_per_mol_of_atoms": 0.64, "density_g_per_cm3": 7.23, "volume_Å3_per_atom": 10.01, "magnetic_order": "antiferromagnetic", "kind_of_order_is_decided_in_this_method": false, "net_moment_μB_per_formula_unit": 0.0, "dimensions_of_bonding": 3, "is_polar": false, "nearest_neighbours_Å": {"Co–B": 1.98, "Al–B": 2.38, "Co–Zn": 2.39}, "neighbours": {"Co1": "4 B at 2.05 Å, 6 Co (4 at 2.46 and 2 at 2.78 Å) and 4 Al at 2.53 Å", "Co2": "2 B at 1.98 Å (89° apart), 2 Zn at 2.39 Å, 6 Co at 2.46 to 2.78 Å and 4 Al (2 at 2.58 and 2 at 2.67 Å)", "Zn": "8 Co at 2.39 Å and 2 Zn at 2.78 Å", "Al": "3 B (1 at 2.38 and 2 at 2.59 Å), 10 Co (2 at 2.53, 4 at 2.58 and 4 at 2.67 Å) and 2 Al at 2.78 Å", "B": "6 Co (4 at 1.98 and 2 at 2.05 Å) and 3 Al (1 at 2.38 and 2 at 2.59 Å)"}, "shortest_distances_of_other_pairs_Å": {"Zn–Al": 3.13}, "lowest_mixture_of_other_formulas": [{"formula": "CoAl", "space_group": "Pm-3m", "share_of_atoms": 0.4, "formation_energy_eV_per_atom": -0.537, "structure_is_from": "the Materials Project"}, {"formula": "CoB", "space_group": "Pnma", "share_of_atoms": 0.4, "formation_energy_eV_per_atom": -0.287, "structure_is_from": "the Materials Project"}, {"formula": "Co2Zn3", "space_group": "P4_132", "share_of_atoms": 0.167, "formation_energy_eV_per_atom": -0.069, "structure_is_from": "our own calculations"}, {"formula": "Co", "share_of_atoms": 0.033}], "energy_above_that_mixture_meV_per_atom": 47}, "notes_on_the_results": {"notes": ["The formation energy is relative to ferromagnetic fcc Co (lower in r²SCAN than its usual form), hcp Zn, fcc Al and α-rhombohedral B.", "The magnetic order is undecided, since the lowest states are too close to rank with confidence. DFT often gives a metal weak moments that the real one lacks, so this one's may not be real.", "Its electrons could fill whole bands, but these overlap the next by at least 1.07 eV."]}, "run_times": {"relaxation_and_ground_state": ["The learned potential PET-OMat, first guess at the structure, which DFT may not use (20 atoms): 8 s on 4 vCPUs (Intel Xeon).", "r²SCAN single point, 5 runs (20 atoms): from 22 s (40 k-points, spin-polarised) to 43 s (160 k-points, spin-polarised, light settings) on 4 vCPUs (Intel Xeon), summing to 2.6 min.", "r²SCAN single point, 10 runs (spin-polarised): from 16 s (20 atoms, 144 k-points, light settings) to 50 s (20 atoms, 450 k-points) on 16 vCPUs, summing to 5.0 min.", "r²SCAN relaxation, 2 runs (20 atoms, 180 k-points, spin-polarised, 6 steps): 14 to 38 s each on 16 vCPUs.", "r²SCAN single point with band energies (20 atoms, 450 k-points, bands at 188 k-points, spin-polarised): 77 s on 16 vCPUs (Intel Xeon).", "Together these used 2.1 vCPU-hours."]}}